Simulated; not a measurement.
{"formula": "TlSrTiBr6", "space_group": "Cc", "property": "orbital make-up of the electronic states", "method": {"name": "r²SCAN+U+rVV10 (U = 1.4 eV on Ti), with Löwdin's projections of the states", "program": "our DFT code", "known_error": "In our tests on eleven compounds of Cr to Ni, VASP's U, which acts on other orbitals than our DFT code's, gave the d states 1 to 9 points more of the valence edge, in one made the lowest empty state another band's, and moved the d states' centre up by up to 0.4 eV and the anion's p down by up to 0.6 in the five where those were compared, while another choice of orbitals often changes a share by 10 to 60% of itself."}, "notes": ["Our DFT code projects the states on free atoms' orbitals, made orthogonal by Löwdin's method, and our own script averages over energy, so counts and shares are approximate.", "A shell's centre is the mean energy of the middle 80% of its filled states, over all its element's atoms, and its marks are the means around their 10% and 90% points. Its count includes its share of the bonds, so a formally empty shell has one too.", "Energies are from the valence-band top, and states are counted down to −17 eV. A shell may have gaps between its marks, so its centre is a mean and needn't be a level. Weight in a distant band can pull a mark far out, and the centre too.", "The U lowers the filled states of the shell that it acts on and raises the empty ones, so these figures depend on its size.", "The shares of the highest filled and the lowest empty state are means over any states that are degenerate with them. Those within 0.3 eV can differ, since a flatter band nearby can outweigh that state.", "The rest of the states lies in shells that aren't named, such as most elements' outer s, or in no orbital, as between the atoms. Most metals' empty p shells aren't projected on, so their neighbours' counts and shares take in part of that weight.", "The empty d shell of Sr is projected on for the shares, and not for the counts.", "The d shell of Sr is wide enough to take in part of the neighbours' states, so its weight in the filled states can be too high.", "These states are calculated without spin–orbit coupling, which would split Br 4p and Tl 6p.", "The remaining notes are on the crystal's structure and ground state.", "In our tests on five chlorides and bromides, the gap in r²SCAN with a U was up to 1.5 eV too narrow.", "r²SCAN+U+rVV10 can choose the wrong magnetic order, or give one to a crystal that really has none.", "A U can give moments to a compound with one d electron that really has none, as it does the metal SrVO₃, and VO₂, whose ions really pair.", "With a U, an order of the d orbitals can distort a crystal far more than it really does."], "caution": "The crystal's structure or ground state is in some doubt; see the notes after the results.", "values": {"filled_shells": {"Tl 6s": {"electrons_per_atom": 2.0, "centre_eV": -3.96, "lower_mark_eV": -5.2, "upper_mark_eV": -1.0}, "Tl 6p": {"electrons_per_atom": 0.8, "centre_eV": null, "lower_mark_eV": null, "upper_mark_eV": -1.6}, "Ti 3d": {"electrons_per_atom": 2.4, "centre_eV": -2.1, "lower_mark_eV": null, "upper_mark_eV": -0.1}, "Br 4p": {"electrons_per_atom": 5.5, "centre_eV": -2.47, "lower_mark_eV": -3.8, "upper_mark_eV": -1.3}}, "shares_within_0.3_eV_of_the_valence_band_top_percent": {"Ti 3d": 69, "Br 4p": 26, "Tl 6s": 1, "Tl 6p": 1, "Sr 4d": 1, "the rest": 1}, "shares_within_0.3_eV_of_the_conduction_band_bottom_percent": {"Ti 3d": 86, "Br 4p": 10, "Tl 6p": 1, "Sr 4d": 1, "the rest": 2}, "shares_of_the_highest_filled_state_percent": {"Ti 3d": 70, "Br 4p": 28, "Tl 6p": 1, "Sr 4d": 1, "the rest": 1}, "shares_of_the_lowest_empty_state_percent": {"Ti 3d": 87, "Br 4p": 9, "Tl 6p": 2, "Sr 4d": 1, "the rest": 2}, "other_spins_edge_below_the_valence_band_top_eV": 0.75, "other_spins_edge_above_the_conduction_band_bottom_eV": 0.66, "top_and_bottom_have_opposite_spins": false}, "structure": {"cell": {"a": 7.341, "b": 12.583, "c": 11.874, "beta": 90.04}, "sites": [["Tl", "4a", 0, 0.0035, 0], ["Sr", "4a", 0.0023, 0.3253, 0.3241], ["Ti", "4a", 0.0002, 0.3388, 0.8833], ["Br", "4a", 0.0615, 0.4989, 0.5092], ["Br", "4a", 0.2127, 0.2261, 0.0105], ["Br", "4a", 0.2274, 0.2128, 0.5126], ["Br", "4a", 0.2931, 0.0326, 0.2665], ["Br", "4a", 0.2952, 0.3794, 0.7646], ["Br", "4a", 0.4156, 0.3277, 0.2664]], "relaxed_in": "r²SCAN+U+rVV10 (U = 1.4 eV on Ti)", "starting_structure": "a calculated one from the Alexandria database"}, "ground_state": {"method": "r²SCAN+U+rVV10", "program": "our DFT code", "energy_above_hull_meV_per_atom": 36, "magnetic_order": "ferromagnetic", "kind_of_order_is_decided_in_this_method": false}, "notes_on_the_results": {"notes": ["Part of Tl 6p lies far down, among the s bands, which pull its lower mark down to −14.8 eV, and can pull its centre too, which comes out at −5.03 eV, so neither is given as a value.", "Part of Ti 3d lies far down, among the s bands, which pull its lower mark down to −5.6 eV, so that isn't given as a value.", "The remaining notes are on the crystal's structure and ground state.", "The crystal's relaxation moved far from the starting structure.", "The crystal's relaxation began in space group P-31c with 18 atoms in the primitive cell, and didn't keep that symmetry.", "The magnetic order is undecided, since the lowest states are too close to rank with confidence. The spins lie 7.2 Å or more apart and hardly couple, so they would be paramagnetic at all but the lowest temperatures.", "The gap depends on the order: in r²SCAN+U+rVV10 and on the same k-points, another state, with opposed spins and no net moment, has a gap that is 0.05 eV wider.", "The electrons with a U may settle in several states, and this is the lowest that a search found in this cell."]}, "run_times": {"this_property": ["Our DFT code, r²SCAN+U+rVV10 single point with density of states, 2 runs (18 atoms, 48 k-points, 405-point k-mesh for the density of states, spin-polarised): 5.2 to 5.8 min each on 16 vCPUs (Intel Xeon).", "Of these, the runs added for the analysis of the shells (methods run: r²SCAN+U+rVV10) used 94 vCPU-minutes.", "Of these, the runs added for the analysis of the band edges (methods run: r²SCAN+U+rVV10) used 84 vCPU-minutes.", "A calculation may also rest on runs that weren't added for it."]}}